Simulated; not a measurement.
{"formula": "UTcC2", "space_group": "Pnma", "property": "surface energy and work function", "of": {"face": "(1 0 0)", "termination": "UTc, with C at 0.47 Å beneath it as cut"}, "method": {"name": "r²SCAN on a slab", "program": "dft", "known_error": "In our r²SCAN tests on four faces of Fe and Ni, work functions were 0.25 to 1.0 eV too low, and Fe's mean surface energy matched measurement; other magnets' are untested."}, "notes": ["The slab was started in the crystal's magnetic order, and no other was tried at the face.", "Its f electrons can settle in other orbitals than the crystal's, which isn't checked directly. In our tests that moved a metal's surface energy by about 0.1 J/m², and made an oxide's far too high.", "The surface stress is rough: in our test on one face of a metal, it went from 0.8 to 1.9 N/m with the mesh and the thickness.", "The moments are sizes, for each element's outermost atoms, however deep those lie. Each is within a sphere whose radius is about 0.4 of its atom's shortest bond, so a change in that bond at the face changes the value by that alone.", "The slab is bare and stoichiometric. A learned potential (PET-OMat) chose its cut and starting positions, from which r²SCAN relaxed it. A reconstruction may have been missed, and no other thickness was tried.", "The values leave out spin–orbit coupling.", "The remaining notes are on the crystal's structure and ground state.", "A partly filled 5f shell has several states in r²SCAN, and a calculation can end in one that is up to 0.1 eV per atom above the lowest, with another gap and another ranking of the magnetic orders. In our tests, r²SCAN's volumes for metals with moments on uranium ran from 4% too small to 7% too large. In our tests against measurement, r²SCAN bound uranium's carbides too weakly, by 0.05 to 0.3 eV per atom, and most where they have least carbon.", "DFT can miss strong correlation in the 5f bands of uranium, so the real states at the Fermi level may be quite different.", "r²SCAN can give a metal moments that are too large, or that the real one lacks, and can choose the wrong order."], "caution": "Some of these results are doubtful; see the notes after them.", "structure": {"cell": {"a": 5.631, "b": 3.192, "c": 10.964}, "sites": [["U", "4c", 0.081, 0.25, 0.1421], ["Tc", "4c", 0.4227, 0.25, 0.8981], ["C", "4c", 0.1624, 0.25, 0.7572], ["C", "4c", 0.2405, 0.25, 0.4926]], "relaxed_in": "r²SCAN", "starting_structure": "a calculated one from the Materials Project", "slab": {"atoms": 32, "thickness_A": 11.3, "surface_cell": {"a": 3.19, "b": 10.96, "gamma": 90.0}}}, "values": {"surface_energy_J_per_m2": 2.89, "work_function_eV": 3.62, "tensile_surface_stress_averaged_over_directions_N_per_m": 0.4, "outer_atoms_move_out_from_slab_middle_A": {"U": -0.08, "Tc": -0.29}, "moment_within_spheres_of_topmost_atoms_μB": {"U": 1.8}, "their_moment_within_spheres_in_the_crystal_μB": {"U": 0.92}}, "ground_state": {"method": "r²SCAN", "program": "dft", "energy_above_hull_meV_per_atom": 0, "magnetic_order": "ferromagnetic"}, "notes_on_the_results": {"notes": ["Those differ slightly, which adds to the error of any difference between the runs, and can by itself fail a check.", "The cut breaks 22.9 U–Tc (3.25 to 3.28 Å), 17.1 U–C (2.38 to 2.42 Å), 11.4 Tc–C (2.15 to 2.17 Å), 11.4 U–U (3.62 to 3.68 Å) and 5.7 Tc–Tc (2.88 Å) bonds per nm², for the two new faces together.", "The remaining notes are on the crystal's structure and ground state.", "The ground state's moments on uranium are the spins alone, without the orbital moments that spin–orbit coupling brings. The real moments on uranium, and their order, may be quite different, and in many such metals they vanish."]}, "run_times": {"this_property": ["The learned potential PET-OMat, first guess at the structure, which DFT may not use (16 atoms): 10 s on 4 vCPUs (AMD EPYC).", "The learned potential PET-OMat, screening and relaxations of candidate slabs, 3 runs (at most 96 atoms): from 41 s (1 face) to 3.1 min (14 faces) on 16 vCPUs (AMD EPYC), summing to 4.8 min.", "r²SCAN relaxation in a fixed cell, 3 runs (spin-polarised, cell with vacuum): from 56 s (16 atoms, 84 k-points, 7 steps) to 12 min (64 atoms, 24 k-points, 8 steps) on 16 vCPUs (Intel Xeon), summing to 16 min.", "r²SCAN single point, 5 runs (spin-polarised): from 49 s (16 atoms, 1,020 k-points) to 5.3 min (64 atoms, 45 k-points, cell with vacuum) on 16 vCPUs (Intel Xeon), summing to 12 min.", "r²SCAN single point (32 atoms, 85 k-points, spin-polarised, cell with vacuum): 9.2 min on 32 vCPUs (Intel Xeon).", "Together these used 14 vCPU-hours.", "These runs were for 3 cuts of its faces together."]}}